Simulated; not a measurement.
{"formula": "C6H9BrINO", "space_group": "P2_1/c", "property": "orbital make-up of the electronic states", "method": {"name": "r²SCAN+rVV10, with Löwdin's projections of the states", "program": "our DFT code", "known_error": "In our tests on 61 crystals, our DFT code and VASP agreed within 0.05 eV on a centre and 1 point on a share nine times in ten, but another choice of orbitals often changes a share by 10 to 60% of itself, and typically moves a centre by 0.1 eV, or by 0.3 for an early metal's d and 0.7 for a metal's p."}, "notes": ["Our DFT code projects the states on free atoms' orbitals, made orthogonal by Löwdin's method, and our own script averages over energy, so counts and shares are approximate.", "A shell's centre is the mean energy of the middle 80% of its filled states, over all its element's atoms, and its marks are the means around their 10% and 90% points. Its count includes its share of the bonds, so a formally empty shell has one too.", "What a shell has below the lowest energy that is counted, as in the 2s bands of N, O and F, is left out, so its count can be short.", "Energies are from the valence-band top, and states are counted down to −12 eV. A shell may have gaps between its marks, so its centre is a mean and needn't be a level. Weight in a distant band can pull a mark far out, and the centre too.", "The shares of the highest filled and the lowest empty state are means over any states that are degenerate with them. Those within 0.3 eV can differ, since a flatter band nearby can outweigh that state.", "The rest of the states lies in shells that aren't named, such as most elements' outer s, or in no orbital, as between the atoms.", "These states are calculated without spin–orbit coupling, which would split Br 4p and I 5p.", "The remaining notes are on the crystal's structure and ground state.", "In a crystal of molecules, the gap in r²SCAN+rVV10 was typically 35 to 45% narrower than by G₀W₀ in our tests."], "values": {"filled_shells": {"C 2p": {"electrons_per_atom": 2.8, "centre_eV": -4.59, "lower_mark_eV": -9.3, "upper_mark_eV": -1.0}, "H 1s": {"electrons_per_atom": 0.5, "centre_eV": -6.51, "lower_mark_eV": -9.3, "upper_mark_eV": -3.2}, "O 2p": {"electrons_per_atom": 5.0, "centre_eV": -4.46, "lower_mark_eV": -7.8, "upper_mark_eV": -2.0}, "N 2p": {"electrons_per_atom": 3.9, "centre_eV": -8.04, "lower_mark_eV": -9.8, "upper_mark_eV": -4.3}, "I 5p": {"electrons_per_atom": 4.9, "centre_eV": -1.59, "lower_mark_eV": -4.3, "upper_mark_eV": -0.3}, "Br 4p": {"electrons_per_atom": 5.6, "centre_eV": -1.09, "lower_mark_eV": -2.0, "upper_mark_eV": -0.7}}, "shares_within_0.3_eV_of_the_valence_band_top_percent": {"I 5p": 47, "C 2p": 43, "Br 4p": 8, "the rest": 1}, "shares_within_0.3_eV_of_the_conduction_band_bottom_percent": {"C 2p": 80, "I 5p": 6, "H 1s": 3, "the rest": 11}, "shares_of_the_highest_filled_state_percent": {"C 2p": 47, "I 5p": 45, "Br 4p": 6, "the rest": 1}, "shares_of_the_lowest_empty_state_percent": {"C 2p": 84, "I 5p": 2, "H 1s": 2, "the rest": 11}}, "structure": {"cell": {"a": 7.579, "b": 6.74, "c": 18.75, "beta": 109.15}, "sites": [["C", "4e", 0.1254, 0.2058, 0.4773], ["C", "4e", 0.126, 0.056, 0.4266], ["C", "4e", 0.234, 0.1868, 0.5526], ["C", "4e", 0.2347, 0.6132, 0.9504], ["C", "4e", 0.3408, 0.0171, 0.5769], ["C", "4e", 0.3417, 0.6329, 0.0261], ["H", "4e", 0.0383, 0.1649, 0.9573], ["H", "4e", 0.0881, 0.6966, 0.1578], ["H", "4e", 0.0594, 0.0426, 0.6768], ["H", "4e", 0.0968, 0.1268, 0.3164], ["H", "4e", 0.2355, 0.1952, 0.0921], ["H", "4e", 0.2441, 0.5129, 0.6961], ["H", "4e", 0.3744, 0.6698, 0.6815], ["H", "4e", 0.4264, 0.0018, 0.6357], ["H", "4e", 0.4268, 0.7641, 0.0453], ["O", "4e", 0.2442, 0.6273, 0.6641], ["N", "4e", 0.0127, 0.0837, 0.348], ["I", "4e", 0.2451, 0.6597, 0.3746], ["Br", "4e", 0.2998, 0.2267, 0.7669]], "relaxed_in": "r²SCAN+rVV10", "starting_structure": "a measured one from the Crystallography Open Database"}, "ground_state": {"method": "r²SCAN+rVV10", "program": "our DFT code", "energy_above_hull_meV_per_atom": 157, "magnetic_order": "none"}, "run_times": {"this_property": ["Our DFT code, r²SCAN+rVV10 single point with density of states (76 atoms, 48 k-points, 288-point k-mesh for the density of states): 4.5 min on 16 vCPUs (Intel Xeon)."]}}